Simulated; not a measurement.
{"series": "On surfaces of AlF₃, BCl₃ hands one Cl to a metal atom, and leaves with one of the surface's halogen atoms", "what_changes": "the face or the site", "about": "These values are gathered from the members' own records, and the series may have further members that aren't given here. A pair of members is compared in the methods that have both. The methods disagree on it if two put it in opposite orders, each by more than any stated margin, and it's otherwise too close to tell if one is within that margin. Signs are counted likewise. A percentage is null where the mean size is within the margin. Agreement between methods doesn't show that they're right.", "quantities": [{"quantity": "the barrier from the lowest earlier minimum on the surface to the saddle, in eV", "methods_and_checks": ["A model of a step in thermal atomic layer etching. Materials and reagents are varied systematically, so this pair needn't be a known or workable etch. A star marks what is bound to the surface. Each gas is the one written molecule, though some would condense or form dimers, as those of Al and Ga do strongly. Plane-wave PAW DFT on slabs in the DFT code, with no zero-point terms. A learned potential proposed the structures, r²SCAN+rVV10 converged them, and any other method is a single point on those. This sort missed our check against the temperatures at which chlorosilanes begin to exchange Cl for F on fluoride powders, which tests only an order. Over 14 cases, the path's highest point over the free reagent in r²SCAN+rVV10 put 16 of 22 like pairs (73%) in the measured order, where the mark was 75% and chance gives 50%. No other reagent or sort of surface was tested. Si(CH₃)₄, which doesn't react, lay above SiCl₄ on 5 of the 5 fluorides that have both values, where the mark was 5 of 6. No single step's measured barrier was found. RPBE has no dispersion term, so can put a state that dispersion binds, as it does a large adsorbed molecule, far too high. The methods' agreement is therefore also counted without it. A search with twice the effort and another seed led DFT to a highest saddle or a product over 0.1 eV lower in 8 of 28 repeated cases (by up to 1.19 eV), and to another sort of outcome in 3. On bare oxides alone, it found a lower one in 4 of 7. "], "members": [{"member": "amorphous AlF₃", "note": "F* + BCl₃ → Cl* + BFCl₂. B goes to a terminal F of the same Al atom. Its own record lists a doubt. It counts from the gas bound at another site.", "r²SCAN+rVV10": 0.57, "HSE06-D3(BJ)": 0.57, "rev-vdW-DF2": 0.57, "RPBE": 0.45, "ωB97M-V": 0.53}, {"member": "α-AlF₃(01-12) at its fivefold site", "note": "F* + BCl₃ → Cl* + BFCl₂. B goes to a terminal F that isn't bonded to that Al atom. The B–F bond forms before the path's start. A rough scan in DFT found no higher saddle on the way into that adduct. In r²SCAN+rVV10 this path's own products lie 0.4 eV above the saddle. In r²SCAN+rVV10 another proposed path, which wasn't followed, has a saddle 0.2 eV lower. Once the gas had left, the ligand moved to another atom. Its own record lists a doubt. Its saddle is very loose, or another motion's.", "r²SCAN+rVV10": 0.46, "HSE06-D3(BJ)": 0.5, "rev-vdW-DF2": 0.46, "RPBE": 0.42, "ωB97M-V": 0.44}, {"member": "α-AlF₃(01-12) at its sixfold site", "note": "F* + BCl₃ → Cl* + BFCl₂. B goes to a terminal F of the same Al atom. The B–F bond is already made at the path's start, so its saddle is only a later part's, and an earlier one may lie higher. In r²SCAN+rVV10 this path's own products lie 0.2 eV above the saddle. Its path's highest saddle is another motion's."}, {"member": "α-AlF₃(01-12) with one added AlF₃ unit", "note": "F* + BCl₃ → Cl* + BFCl₂. B goes to a terminal F of the same Al atom. The barrier counts from a state in which one of the gas's ligands is also bonded to another metal atom than the reacting one, and so includes its release from there. No path was converged up to one of its minima, so a higher saddle may lie there. Its own record lists a doubt. It counts from the gas bound at another site.", "r²SCAN+rVV10": 1.22, "HSE06-D3(BJ)": 1.17, "rev-vdW-DF2": 1.07, "RPBE": 0.58, "ωB97M-V": 1.19}, {"member": "α-AlF₃(11-20)", "note": "F* + BCl₃ → Cl* + BFCl₂. B goes to a terminal F of the same Al atom. The B–F bond forms before the path's start. Any barrier on the way into that adduct is unknown. In r²SCAN+rVV10 this path's own products lie 0.7 eV above the saddle.", "r²SCAN+rVV10": 0.32, "HSE06-D3(BJ)": 0.34, "rev-vdW-DF2": 0.33, "RPBE": 0.32, "ωB97M-V": 0.33}], "agreement": {"margin": 0.03, "all methods but RPBE": {"on_each_member's_sign": {"agree": 4, "disagree": 0}, "on_each_pair's_order": {"agree": 6, "disagree": 0}}, "all methods": {"on_each_member's_sign": {"agree": 4, "disagree": 0}, "on_each_pair's_order": {"agree": 5, "disagree": 0, "too_close_to_tell": 1}}, "HSE06-D3(BJ) against r²SCAN+rVV10": {"on_each_member's_sign": {"agree": 4, "disagree": 0}, "on_each_pair's_order": {"agree": 6, "disagree": 0}, "mean_difference": 0.0025, "mean_absolute_difference_as_percent_of_the_mean_size": 4.3, "mean_absolute_difference_in_changes_between_members_as_percent_of_their_mean_size": 10.3}, "rev-vdW-DF2 against r²SCAN+rVV10": {"on_each_member's_sign": {"agree": 4, "disagree": 0}, "on_each_pair's_order": {"agree": 6, "disagree": 0}, "mean_difference": -0.035, "mean_absolute_difference_as_percent_of_the_mean_size": 6.2, "mean_absolute_difference_in_changes_between_members_as_percent_of_their_mean_size": 17.1}, "ωB97M-V against r²SCAN+rVV10": {"on_each_member's_sign": {"agree": 4, "disagree": 0}, "on_each_pair's_order": {"agree": 6, "disagree": 0}, "mean_difference": -0.02, "mean_absolute_difference_as_percent_of_the_mean_size": 3.9, "mean_absolute_difference_in_changes_between_members_as_percent_of_their_mean_size": 5.7}, "RPBE against r²SCAN+rVV10": {"on_each_member's_sign": {"agree": 4, "disagree": 0}, "on_each_pair's_order": {"agree": 5, "disagree": 0, "too_close_to_tell": 1}, "mean_difference": -0.2, "mean_absolute_difference_as_percent_of_the_mean_size": 31.1, "mean_absolute_difference_in_changes_between_members_as_percent_of_their_mean_size": 71.2}}}, {"quantity": "the largest rise on the whole way from the reactants to the products, any desorption included, in eV", "methods_and_checks": ["A model of a step in thermal atomic layer etching. Materials and reagents are varied systematically, so this pair needn't be a known or workable etch. A star marks what is bound to the surface. Each gas is the one written molecule, though some would condense or form dimers, as those of Al and Ga do strongly. Plane-wave PAW DFT on slabs in the DFT code, with no zero-point terms. A learned potential proposed the structures, r²SCAN+rVV10 converged them, and any other method is a single point on those. This sort missed our check against the temperatures at which chlorosilanes begin to exchange Cl for F on fluoride powders, which tests only an order. Over 14 cases, the path's highest point over the free reagent in r²SCAN+rVV10 put 16 of 22 like pairs (73%) in the measured order, where the mark was 75% and chance gives 50%. No other reagent or sort of surface was tested. Si(CH₃)₄, which doesn't react, lay above SiCl₄ on 5 of the 5 fluorides that have both values, where the mark was 5 of 6. No single step's measured barrier was found. RPBE has no dispersion term, so can put a state that dispersion binds, as it does a large adsorbed molecule, far too high. The methods' agreement is therefore also counted without it. A search with twice the effort and another seed led DFT to a highest saddle or a product over 0.1 eV lower in 8 of 28 repeated cases (by up to 1.19 eV), and to another sort of outcome in 3. On bare oxides alone, it found a lower one in 4 of 7. "], "members": [{"member": "amorphous AlF₃", "note": "F* + BCl₃ → Cl* + BFCl₂. B goes to a terminal F of the same Al atom. Its own record lists a doubt.", "r²SCAN+rVV10": 0.7, "HSE06-D3(BJ)": 0.61, "rev-vdW-DF2": 0.57, "RPBE": 0.55, "ωB97M-V": 0.67}, {"member": "α-AlF₃(01-12) at its fivefold site", "note": "F* + BCl₃ → Cl* + BFCl₂. B goes to a terminal F that isn't bonded to that Al atom. The B–F bond forms before the path's start. A rough scan in DFT found no higher saddle on the way into that adduct. In r²SCAN+rVV10 this path's own products lie 0.4 eV above the saddle. In r²SCAN+rVV10 another proposed path, which wasn't followed, has a saddle 0.2 eV lower. Once the gas had left, the ligand moved to another atom. In r²SCAN+rVV10 it is the leaving molecule's desorption (with any later settling of the surface), after the exchange, from the most strongly bound state that a separate search found, into which no path was calculated. Along the path alone it's 0.82 eV. Its own record lists a doubt.", "r²SCAN+rVV10": 1.23, "HSE06-D3(BJ)": 1.06, "rev-vdW-DF2": 0.94, "RPBE": 0.63, "ωB97M-V": 1.21}, {"member": "α-AlF₃(01-12) at its sixfold site", "note": "F* + BCl₃ → Cl* + BFCl₂. B goes to a terminal F of the same Al atom. The B–F bond is already made at the path's start, so its saddle is only a later part's, and an earlier one may lie higher. In r²SCAN+rVV10 this path's own products lie 0.2 eV above the saddle. Its path's highest saddle is another motion's. In r²SCAN+rVV10 it is the leaving molecule's desorption (with any later settling of the surface), after the exchange, from the most strongly bound state that a separate search found, into which no path was calculated. Along the path alone it's 1.00 eV. Its own record lists a doubt.", "r²SCAN+rVV10": 1.24, "HSE06-D3(BJ)": 1.06, "rev-vdW-DF2": 0.94, "RPBE": 0.63, "ωB97M-V": 1.21}, {"member": "α-AlF₃(01-12) with one added AlF₃ unit", "note": "F* + BCl₃ → Cl* + BFCl₂. B goes to a terminal F of the same Al atom. The barrier counts from a state in which one of the gas's ligands is also bonded to another metal atom than the reacting one, and so includes its release from there. No path was converged up to one of its minima, so a higher saddle may lie there. Its own record lists a doubt. It counts from the gas bound at another site.", "r²SCAN+rVV10": 1.22, "HSE06-D3(BJ)": 1.17, "rev-vdW-DF2": 1.07, "RPBE": 0.75, "ωB97M-V": 1.19}, {"member": "α-AlF₃(11-20)", "note": "F* + BCl₃ → Cl* + BFCl₂. B goes to a terminal F of the same Al atom. The B–F bond forms before the path's start. Any barrier on the way into that adduct is unknown. In r²SCAN+rVV10 this path's own products lie 0.7 eV above the saddle. ", "HSE06-D3(BJ)": 0.85, "rev-vdW-DF2": 0.76, "RPBE": 0.32, "ωB97M-V": 0.92}]}, {"quantity": "the saddle's energy from the gas, in eV", "methods_and_checks": ["A model of a step in thermal atomic layer etching. Materials and reagents are varied systematically, so this pair needn't be a known or workable etch. A star marks what is bound to the surface. Each gas is the one written molecule, though some would condense or form dimers, as those of Al and Ga do strongly. Plane-wave PAW DFT on slabs in the DFT code, with no zero-point terms. A learned potential proposed the structures, r²SCAN+rVV10 converged them, and any other method is a single point on those. This sort missed our check against the temperatures at which chlorosilanes begin to exchange Cl for F on fluoride powders, which tests only an order. Over 14 cases, the path's highest point over the free reagent in r²SCAN+rVV10 put 16 of 22 like pairs (73%) in the measured order, where the mark was 75% and chance gives 50%. No other reagent or sort of surface was tested. Si(CH₃)₄, which doesn't react, lay above SiCl₄ on 5 of the 5 fluorides that have both values, where the mark was 5 of 6. No single step's measured barrier was found. RPBE has no dispersion term, so can put a state that dispersion binds, as it does a large adsorbed molecule, far too high. The methods' agreement is therefore also counted without it. A search with twice the effort and another seed led DFT to a highest saddle or a product over 0.1 eV lower in 8 of 28 repeated cases (by up to 1.19 eV), and to another sort of outcome in 3. On bare oxides alone, it found a lower one in 4 of 7. "], "members": [{"member": "amorphous AlF₃", "note": "F* + BCl₃ → Cl* + BFCl₂. B goes to a terminal F of the same Al atom. Its own record lists a doubt.", "r²SCAN+rVV10": -0.15, "HSE06-D3(BJ)": -0.11, "rev-vdW-DF2": -0.01, "RPBE": 0.55, "ωB97M-V": -0.17}, {"member": "α-AlF₃(01-12) at its fivefold site", "note": "F* + BCl₃ → Cl* + BFCl₂. B goes to a terminal F that isn't bonded to that Al atom. The B–F bond forms before the path's start. A rough scan in DFT found no higher saddle on the way into that adduct. In r²SCAN+rVV10 this path's own products lie 0.4 eV above the saddle. In r²SCAN+rVV10 another proposed path, which wasn't followed, has a saddle 0.2 eV lower. Once the gas had left, the ligand moved to another atom. Its own record lists a doubt. Its saddle is very loose, or another motion's.", "r²SCAN+rVV10": -0.62, "HSE06-D3(BJ)": -0.48, "rev-vdW-DF2": -0.35, "RPBE": 0.58, "ωB97M-V": -0.63}, {"member": "α-AlF₃(01-12) at its sixfold site", "note": "F* + BCl₃ → Cl* + BFCl₂. B goes to a terminal F of the same Al atom. The B–F bond is already made at the path's start, so its saddle is only a later part's, and an earlier one may lie higher. In r²SCAN+rVV10 this path's own products lie 0.2 eV above the saddle. Its path's highest saddle is another motion's."}, {"member": "α-AlF₃(01-12) with one added AlF₃ unit", "note": "F* + BCl₃ → Cl* + BFCl₂. B goes to a terminal F of the same Al atom. The barrier counts from a state in which one of the gas's ligands is also bonded to another metal atom than the reacting one, and so includes its release from there. No path was converged up to one of its minima, so a higher saddle may lie there. Its own record lists a doubt.", "r²SCAN+rVV10": 0.16, "HSE06-D3(BJ)": 0.2, "rev-vdW-DF2": 0.28, "RPBE": 0.75, "ωB97M-V": 0.14}, {"member": "α-AlF₃(11-20)", "note": "F* + BCl₃ → Cl* + BFCl₂. B goes to a terminal F of the same Al atom. The B–F bond forms before the path's start. Any barrier on the way into that adduct is unknown. In r²SCAN+rVV10 this path's own products lie 0.7 eV above the saddle.", "HSE06-D3(BJ)": -0.86, "rev-vdW-DF2": -0.71, "RPBE": 0.25, "ωB97M-V": -0.96}]}, {"quantity": "the adsorption energy, in eV", "methods_and_checks": ["A model of a step in thermal atomic layer etching. Materials and reagents are varied systematically, so this pair needn't be a known or workable etch. A star marks what is bound to the surface. Each gas is the one written molecule, though some would condense or form dimers, as those of Al and Ga do strongly. Plane-wave PAW DFT on slabs in the DFT code, with no zero-point terms. A learned potential proposed the structures, r²SCAN+rVV10 converged them, and any other method is a single point on those. This sort missed our check against the temperatures at which chlorosilanes begin to exchange Cl for F on fluoride powders, which tests only an order. Over 14 cases, the path's highest point over the free reagent in r²SCAN+rVV10 put 16 of 22 like pairs (73%) in the measured order, where the mark was 75% and chance gives 50%. No other reagent or sort of surface was tested. Si(CH₃)₄, which doesn't react, lay above SiCl₄ on 5 of the 5 fluorides that have both values, where the mark was 5 of 6. No single step's measured barrier was found. RPBE has no dispersion term, so can put a state that dispersion binds, as it does a large adsorbed molecule, far too high. The methods' agreement is therefore also counted without it. A search with twice the effort and another seed led DFT to a highest saddle or a product over 0.1 eV lower in 8 of 28 repeated cases (by up to 1.19 eV), and to another sort of outcome in 3. On bare oxides alone, it found a lower one in 4 of 7. "], "members": [{"member": "amorphous AlF₃", "note": "F* + BCl₃ → Cl* + BFCl₂. Its own record lists a doubt.", "r²SCAN+rVV10": -0.72, "HSE06-D3(BJ)": -0.68, "rev-vdW-DF2": -0.58, "RPBE": 0.1, "ωB97M-V": -0.7}, {"member": "α-AlF₃(01-12) at its fivefold site", "note": "F* + BCl₃ → Cl* + BFCl₂. The gas is bound as an adduct, by its B to the surface's F. Once the gas had left, the ligand moved to another atom. Its own record lists a doubt.", "r²SCAN+rVV10": -1.08, "rev-vdW-DF2": -0.8, "RPBE": 0.17, "ωB97M-V": -1.07}, {"member": "α-AlF₃(01-12) at its sixfold site", "note": "F* + BCl₃ → Cl* + BFCl₂. The gas is bound as an adduct, by its B to the surface's F. Its own record lists a doubt.", "r²SCAN+rVV10": -1.08, "rev-vdW-DF2": -0.8, "RPBE": 0.17, "ωB97M-V": -1.07}, {"member": "α-AlF₃(01-12) with one added AlF₃ unit", "note": "F* + BCl₃ → Cl* + BFCl₂. The gas is bound as an adduct, by its B to the surface's F. Its own record lists a doubt.", "r²SCAN+rVV10": -1.06, "HSE06-D3(BJ)": -0.97, "rev-vdW-DF2": -0.79, "RPBE": 0.17, "ωB97M-V": -1.05}, {"member": "α-AlF₃(11-20)", "note": "F* + BCl₃ → Cl* + BFCl₂. The gas is bound as an adduct, by its B to the surface's F.", "r²SCAN+rVV10": -1.31, "HSE06-D3(BJ)": -1.2, "rev-vdW-DF2": -1.04, "RPBE": -0.06, "ωB97M-V": -1.29}]}, {"quantity": "the reaction energy, in eV", "methods_and_checks": ["A model of a step in thermal atomic layer etching. Materials and reagents are varied systematically, so this pair needn't be a known or workable etch. A star marks what is bound to the surface. Each gas is the one written molecule, though some would condense or form dimers, as those of Al and Ga do strongly. Plane-wave PAW DFT on slabs in the DFT code, with no zero-point terms. A learned potential proposed the structures, r²SCAN+rVV10 converged them, and any other method is a single point on those. This sort missed our check against the temperatures at which chlorosilanes begin to exchange Cl for F on fluoride powders, which tests only an order. Over 14 cases, the path's highest point over the free reagent in r²SCAN+rVV10 put 16 of 22 like pairs (73%) in the measured order, where the mark was 75% and chance gives 50%. No other reagent or sort of surface was tested. Si(CH₃)₄, which doesn't react, lay above SiCl₄ on 5 of the 5 fluorides that have both values, where the mark was 5 of 6. No single step's measured barrier was found. RPBE has no dispersion term, so can put a state that dispersion binds, as it does a large adsorbed molecule, far too high. The methods' agreement is therefore also counted without it. A search with twice the effort and another seed led DFT to a highest saddle or a product over 0.1 eV lower in 8 of 28 repeated cases (by up to 1.19 eV), and to another sort of outcome in 3. On bare oxides alone, it found a lower one in 4 of 7. "], "members": [{"member": "amorphous AlF₃", "note": "F* + BCl₃ → Cl* + BFCl₂. Its own record lists a doubt.", "r²SCAN+rVV10": -0.28, "HSE06-D3(BJ)": -0.31, "rev-vdW-DF2": -0.23, "RPBE": -0.21, "ωB97M-V": -0.32}, {"member": "α-AlF₃(01-12) at its fivefold site", "note": "F* + BCl₃ → Cl* + BFCl₂. Once the gas had left, the ligand moved to another atom. A first search with the ligand held on the reacting atom put it 0.6 eV higher in r²SCAN+rVV10. Its own record lists a doubt.", "r²SCAN+rVV10": -0.25, "HSE06-D3(BJ)": -0.29, "rev-vdW-DF2": -0.21, "RPBE": -0.12, "ωB97M-V": -0.3}, {"member": "α-AlF₃(01-12) at its sixfold site", "note": "F* + BCl₃ → Cl* + BFCl₂. Its own record lists a doubt.", "r²SCAN+rVV10": -0.25, "HSE06-D3(BJ)": -0.29, "rev-vdW-DF2": -0.21, "RPBE": -0.12, "ωB97M-V": -0.3}, {"member": "α-AlF₃(01-12) with one added AlF₃ unit", "note": "F* + BCl₃ → Cl* + BFCl₂. Its own record lists a doubt.", "r²SCAN+rVV10": -0.29, "HSE06-D3(BJ)": -0.32, "rev-vdW-DF2": -0.24, "RPBE": -0.24, "ωB97M-V": -0.33}, {"member": "α-AlF₃(11-20)", "note": "F* + BCl₃ → Cl* + BFCl₂.", "r²SCAN+rVV10": -0.33, "HSE06-D3(BJ)": -0.36, "rev-vdW-DF2": -0.27, "RPBE": -0.16, "ωB97M-V": -0.37}], "agreement": {"margin": 0.03, "all methods but RPBE": {"on_each_member's_sign": {"agree": 5, "disagree": 0}, "on_each_pair's_order": {"agree": 3, "disagree": 0, "too_close_to_tell": 7}}, "all methods": {"on_each_member's_sign": {"agree": 5, "disagree": 0}, "on_each_pair's_order": {"agree": 2, "disagree": 2, "too_close_to_tell": 6}}, "HSE06-D3(BJ) against r²SCAN+rVV10": {"on_each_member's_sign": {"agree": 5, "disagree": 0}, "on_each_pair's_order": {"agree": 4, "disagree": 0, "too_close_to_tell": 6}, "mean_difference": -0.034, "mean_absolute_difference_as_percent_of_the_mean_size": 12.1, "mean_absolute_difference_in_changes_between_members_as_percent_of_their_mean_size": 15.0}, "rev-vdW-DF2 against r²SCAN+rVV10": {"on_each_member's_sign": {"agree": 5, "disagree": 0}, "on_each_pair's_order": {"agree": 3, "disagree": 0, "too_close_to_tell": 7}, "mean_difference": 0.048, "mean_absolute_difference_as_percent_of_the_mean_size": 17.1, "mean_absolute_difference_in_changes_between_members_as_percent_of_their_mean_size": 25.0}, "ωB97M-V against r²SCAN+rVV10": {"on_each_member's_sign": {"agree": 5, "disagree": 0}, "on_each_pair's_order": {"agree": 4, "disagree": 0, "too_close_to_tell": 6}, "mean_difference": -0.044, "mean_absolute_difference_as_percent_of_the_mean_size": 15.7, "mean_absolute_difference_in_changes_between_members_as_percent_of_their_mean_size": 15.0}, "RPBE against r²SCAN+rVV10": {"on_each_member's_sign": {"agree": 5, "disagree": 0}, "on_each_pair's_order": {"agree": 4, "disagree": 2, "too_close_to_tell": 4}, "mean_difference": 0.11, "mean_absolute_difference_as_percent_of_the_mean_size": 39.3, "mean_absolute_difference_in_changes_between_members_as_percent_of_their_mean_size": 150.0}}}]}